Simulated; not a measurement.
{"formula": "Sm2SCl4", "space_group": "C2/c", "property": "refractive index and optical absorption", "method": {"name": "r²SCAN by independent particles, moved to HSE06's gap, without excitons, local fields, phonons or spin–orbit coupling", "program": "our DFT code"}, "notes": ["The 4f electrons of Sm are held in the core, so every transition from or to them is missing, and the real crystal can absorb light below these onsets.", "Coordinates of k are in the reciprocal axes of the conventional cell.", "The remaining notes are on the crystal's structure and ground state.", "Sm is calculated as trivalent, with its 4f electrons held in the core, so their moment and levels are left out. Its PAW file is pslibrary's, regenerated with an added f projector that was set by agreement with VASP.", "Sm's empty 4f level may really lie below the conduction band, and narrow the gap.", "The gap in r²SCAN is usually too narrow, unless a real 4f level lies inside it."], "structure": {"cell": {"a": 15.259, "b": 6.429, "c": 7.032, "beta": 98.06}, "sites": [["Sm", "8f", 0.1073, 0.2072, 0.0778], ["S", "4e", 0, 0.9347, 0.25], ["Cl", "8f", 0.0885, 0.3952, 0.4245], ["Cl", "8f", 0.2202, 0.0804, 0.8198]], "relaxed_in": "r²SCAN", "starting_structure": "a measured one from the Crystallography Open Database"}, "values": {"refractive_index_at_long_wavelengths": 2.06, "electronic_permittivity": 4.23, "refractive_index_at_589_nm": 2.11, "refractive_index_at_589_nm_by_polarisation": {"along b": 2.08, "along a": 2.11, "perpendicular to the ab plane": 2.15}, "birefringence_at_long_wavelengths": 0.061, "birefringence_at_589_nm": 0.071, "abbe_number": 26, "onset_of_direct_absorption_at_1_per_μm_eV": 4.67, "onset_above_band_gap_eV": 0.08, "onset_of_direct_absorption_at_10_per_μm_eV": 4.78, "direct_absorption_at_589_nm_per_μm": 0, "efficiency_of_an_ideal_solar_cell_0.5_μm_thick_by_direct_absorption_percent": 0.0}, "ground_state": {"method": "r²SCAN", "program": "our DFT code", "energy_above_hull_meV_per_atom": 2, "magnetic_order_without_4f_moments": "none"}, "notes_on_the_results": {"notes": ["Every transition is moved up by 0.68 eV, which makes the least direct gap 4.64 eV, as in HSE06. The band gap in HSE06 is 4.59 eV, and without phonons nothing is absorbed between the two.", "The transition across r²SCAN's least direct gap, at a point near k = (0.64, 0, 0.25), is weak: its Kane energy 2|p|²/m is 0.07 eV, as a mean over polarisations. The first transition at that point whose mean Kane energy is 1 eV or more lies 0.21 eV higher.", "Some polarisation reaches 1 per μm at 4.65 eV, and at 4.79 eV all of them do, a spread of 0.13 eV. The first polarisation lies perpendicular to the ab plane and the last at 10° from a, 78° apart.", "Up to 12 eV, the mean ε₂, smoothed, has a peak of 6.9 at 7.3 eV.", "The onsets share the error of HSE06's gap. In our tests on crystals other than halides to which it gave 4 to 6 eV, HSE06 missed 14 measured band gaps by 0.4 eV on average, nearly always too narrow, and 28 edges of absorption by as much, either way."], "on_the_method": {"known_error": "We have no test with 4f electrons held in the core, and in our tests on 54 other crystals with direct gaps over 1.2 eV, it missed the refractive index measured below the gap by 3% on average."}}, "run_times": {"this_property": ["Our DFT code, HSE06 single point with band energies (14 atoms, 18 k-points, bands at 9 k-points): 2.7 min on 16 vCPUs (AMD EPYC).", "Our DFT code, r²SCAN single point with independent-particle optics, 2 runs (14 atoms, 50 k-points): 21 s (1 k-point for the optics, 52 empty bands) and 4.6 min (83 empty bands) on 4 vCPUs (AMD EPYC).", "Together these used 63 vCPU-minutes."]}}